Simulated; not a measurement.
{"formula": "Ag2AlBSe4", "space_group": "I-4", "property": "point defect", "of": {"defect": "Se vacancy"}, "method": {"name": "r²SCAN supercell at one k-point, searched from several starting structures in PBEsol, corrected for its size, and set against HSE06's band edges", "program": "VASP 6.6.1, with our DFT code for the band edges and the permittivity, and pydefect 0.10.1 for the correction", "known_error": "Seven anion vacancies' levels were 0.6 eV from measured ones on average; formation energies were 0.5 eV off for Schottky and Frenkel pairs, nearly all in halides, and a like calculation of neutral oxygen vacancies was 0.8 eV off."}, "notes": ["Charges from +2 to −4 were calculated, in a supercell of 48 atoms whose images lie 10.6 Å apart. There, at one mean-value k-point, away from Γ, VASP relaxed 21 defect structures with PBEsol, and then, with r²SCAN, the best at each charge that the defect held. A relaxation stops, often at its first step in the second functional, once it is predicted to gain under 4 meV more in the first or 8 meV in the second, and that gain is counted. One that runs out of steps may have up to 50 meV left. The size correction (after Kumagai and Oba) uses a static permittivity of 8.7 to 9.8 by axis.", "The remaining notes are on the crystal's structure and ground state.", "r²SCAN puts Cu's and Ag's filled d levels too high, so such a compound's gap is typically 0.6 to 1.1 eV too narrow, and can close."], "caution": "Some of these results are doubtful; see the notes after them.", "values": {"host_band_gap_eV": 2.36, "stable_charges": [2, 0, -1, -2], "transition_levels": [{"charges": "+2/0", "above_valence_band_eV": 0.67, "below_conduction_band_eV": 1.69}, {"charges": "0/-1", "above_valence_band_eV": 1.7, "below_conduction_band_eV": 0.66}, {"charges": "-1/-2", "above_valence_band_eV": 2.27, "below_conduction_band_eV": 0.09}], "formation_energy_with_fermi_level_at_valence_band_top_eV": {"+2": 1.04, "+1": 2.34, "0": 2.38, "-1": 4.08, "-2": 6.35, "-3": 9.4, "-4": 12.03}, "formation_energy_with_fermi_level_in_mid_gap_eV": 2.38, "growth_for_these_energies": {"favours_the_defect": "most", "chemical_potentials_from_elements_at_0_K_eV": {"Se": -0.11}, "in_equilibrium_with": ["the phases into which the crystal would decompose, in its place", "solid BSe from our own calculations", "solid BSe₂ from the Materials Project"]}, "unpaired_electrons": {"+2": 0, "0": 0, "-1": 1, "-2": 0}, "capture_of_a_carrier": {"charge_before": -1, "captures": "hole", "zero_phonon_line_eV": 1.7, "relaxation_energy_eV": 0.36, "mean_phonon_energy_meV": 34, "huang_rhys_factor": 10.4, "classical_barrier_to_nonradiative_capture_eV": 1.27, "emission_peak_if_radiative_eV": 1.34, "emission_width_at_300_K_eV": 0.34}}, "structure": {"cell": {"a": 5.87, "c": 10.145}, "sites": [["Ag", "2a", 0, 0, 0], ["Ag", "2c", 0, 0.5, 0.25], ["Al", "2b", 0, 0, 0.5], ["B", "2d", 0, 0.5, 0.75], ["Se", "8g", 0.191, 0.2773, 0.635]], "relaxed_in": "r²SCAN", "starting_structure": "a calculated one from the Alexandria database"}, "ground_state": {"method": "r²SCAN", "program": "our DFT code", "energy_above_hull_meV_per_atom": 37, "magnetic_order": "none"}, "notes_on_the_results": {"notes": ["Aligned by the mean electrostatic potential, HSE06's valence-band top lies 0.41 eV below r²SCAN's, and its conduction-band bottom 0.17 eV above r²SCAN's, whose gap is 1.78 eV with the supercell's settings. Unless it is said below, a deep level stays put while those edges move, so its depth changes by that edge's shift.", "The level (+2/0) takes more than one electron at once (negative U), and there the charge +1 lies 0.63 eV higher.", "At a charge of +2, one Al atom nearby moves 1.1 Å away from the site, and then has 3 Se at 2.35 Å and 1 Ag at 2.70 Å. At a charge of 0, one Ag atom nearby moves 2.3 Å, into the empty site, and then has 1 B at 2.32 Å, 1 Al at 2.62 Å and 1 Ag at 2.73 Å. At a charge of −1, with one unpaired electron and 52% of the atoms' spin on one B and one Ag, one Ag atom nearby moves 2.3 Å, into the empty site, and then has 1 B at 2.22 Å, 1 Al at 2.55 Å and 1 Ag at 2.68 Å. At a charge of −2, one Ag atom nearby moves 2.5 Å, into the empty site, and then has 1 B at 2.13 Å, 1 Al at 2.49 Å and 1 Ag at 2.64 Å.", "These energies put the crystal 37 meV per atom above its competing phases of other formulas, so it is taken as level with them, which narrows the chemical potentials' range or fixes them.", "At a charge of −1 the defect can capture a hole from the valence-band top, which frees 1.70 eV. The atoms then move, by 4.7 amu^½ Å in mass-weighted distance, and give 0.36 eV to phonons, so the emission peaks at 1.34 eV. Of that relaxation, 0.06 eV is the correction for the cell's size, mostly for the ions' polarisation beyond it. The motion and its forces are only those within the cell. By the forces that set off that motion, the phonons' mean energy is 34 meV, and so the Huang–Rhys factor is 10. That makes the band 0.26 eV wide at half its height in the cold, and 0.34 eV at 300 K. The two states' parabolas cross 1.3 eV up, which is the classical barrier to capture without light. Any error in HSE06's gap passes into these energies. Stiff modes rule the phonons' mean energy, so the Huang–Rhys factor is a lower bound. In our tests in GaN, this method's emission peaks were 0.15 to 0.9 eV too low.", "That near the conduction-band bottom, and at so high a charge, (−1/−2) may not lie in the gap at all, given the error of the correction for the cell's size.", "At a charge of −3 and −4, where it isn't stable, the last carriers may be the band's own, which only so small a cell holds near the defect. The size correction reaches 3.1 eV, so the energy at a charge of −3 and −4 is less sure. The level (−1/−2) lies inside r²SCAN's own conduction band, and would leave the gap if it moved with that edge to HSE06's. At a charge of 0, −1 and −2 it has in effect become Ag on Se's site beside a vacancy of Ag. No barrier to that change was calculated, so a plain vacancy may persist, with other levels. Only the nearest neighbours are listed, so longer bonds may be left out."]}, "run_times": {"this_property": ["Our DFT code, r²SCAN single point (8 atoms, 4×4×4 k-mesh): 5 s on 4 vCPUs (AMD EPYC 9R45).", "Our DFT code, HSE06 single point with band energies (8 atoms, 4×4×4 k-mesh, bands at 1 k-point): 47 s on 16 vCPUs (AMD EPYC).", "Our DFT code, r²SCAN single point with band energies (8 atoms, 5×5×5 k-mesh, bands at 4 k-points): 10 s on 4 vCPUs (AMD EPYC).", "Our DFT code, r²SCAN DFPT Γ-point phonons, permittivity and Born charges with their ground state (8 atoms, 5×5×5 k-mesh, further k-points of its own for the field's response): 48 s on 16 vCPUs (AMD EPYC).", "pydefect, finite-size charge corrections, 24 runs: 2 to 3 s each on 4 vCPUs (AMD EPYC), summing to 65 s.", "Its runs, timed or not, include those on the perfect crystal, and any on an element, but not those behind its hull of competing phases."]}}